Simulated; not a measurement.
{"formula": "C10H20Cl2N2O2Si2", "space_group": "P2_1/c", "property": "spin–orbit splittings at the band edges", "method": {"name": "r²SCAN with spin–orbit coupling", "program": "dft", "known_error": "In our tests on 11 semiconductors with no atom heavier than tellurium, r²SCAN's split-off energies were typically 5% under the measured ones (in Carrier and Wei, arXiv:cond-mat/0403409), while its gaps are usually too narrow, and its spin splittings have had only one test against measurement (Sakano et al., arXiv:1205.3005)."}, "notes": ["The bands, and so the gap, were made self-consistent with spin–orbit coupling, with no atom moved.", "The crystal has an inversion, which with time reversal keeps every level twofold, so no band's spins are split.", "Coordinates of k are in the reciprocal axes of the conventional cell.", "The remaining notes are on the crystal's structure and ground state.", "In a crystal of molecules, the gap in r²SCAN+rVV10 was typically 35 to 45% narrower than by G₀W₀ in our tests."], "values": {"r²SCAN_gap_without_the_coupling_eV": 4.89, "r²SCAN_gap_with_the_coupling_eV": 4.89, "valence_top_at": "near k = (0, 0.17, 0)", "conduction_bottom_at": "zone-boundary point k = (0.5, 0.5, −0.5)", "valence_spin_splitting_meV": 0, "valence_spin_splitting_coefficient_α_eV_Å": 0, "conduction_spin_splitting_meV": 0, "conduction_spin_splitting_coefficient_α_eV_Å": 0}, "structure": {"cell": {"a": 7.044, "b": 9.097, "c": 11.717, "beta": 102.63}, "sites": [["N", "4e", 0.007, 0.1436, 0.0406], ["H", "4e", -0.0089, 0.129, 0.5173], ["H", "4e", 0.0995, 0.695, 0.8631], ["H", "4e", 0.2028, 0.6672, 0.6146], ["H", "4e", 0.1981, 0.2118, 0.3705], ["H", "4e", 0.2908, 0.603, 0.4937], ["H", "4e", 0.3562, 0.1343, 0.9045], ["H", "4e", 0.4448, 0.1948, 0.3646], ["H", "4e", 0.4163, 0.0559, 0.5468], ["H", "4e", 0.4452, 0.7112, 0.8927], ["H", "4e", 0.4336, 0.5444, 0.8119], ["Si", "4e", 0.2648, 0.1771, 0.6907], ["C", "4e", 0.0169, 0.2082, 0.5893], ["C", "4e", 0.1604, 0.06, 0.0788], ["C", "4e", 0.1692, 0.5947, 0.538], ["C", "4e", 0.3209, 0.2301, 0.8481], ["C", "4e", 0.4714, 0.1173, 0.6271], ["O", "4e", 0.3051, 0.1118, 0.1498], ["Cl", "4e", 0.1655, 0.5582, 0.2219]], "relaxed_in": "r²SCAN+rVV10", "starting_structure": "a measured one from the Crystallography Open Database"}, "ground_state": {"method": "r²SCAN+rVV10", "program": "dft", "energy_above_hull_meV_per_atom": 230, "magnetic_order": "none"}, "notes_on_the_results": {"notes": ["Without the coupling, neither edge is a threefold level that lies clear of the other bands, so no split-off energy is given."]}, "run_times": {"this_property": ["r²SCAN single point, 2 runs (76 atoms): 6 s (16 k-points) and 15 s (60 k-points) on 16 vCPUs (AMD EPYC).", "r²SCAN single point with band energies, 2 runs (76 atoms, 16 k-points): 24 s (bands at 47 k-points) and 33 s (bands at 35 k-points) on 16 vCPUs (Intel Xeon).", "r²SCAN+SOC single point with band energies (76 atoms, 16 k-points, with a search for the band edges over many further k-points): 38 s on 16 vCPUs (Intel Xeon).", "Together these used 31 vCPU-minutes."]}}